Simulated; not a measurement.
{"formula": "BaSr5", "space_group": "P-62m", "property": "magnetic moments under pressure", "method": {"name": "r²SCAN, from cells of slightly less and more volume with the shape and atoms relaxed, at 0 K", "program": "dft", "known_error": "In our tests of r²SCAN on three strongly magnetic metals, the net moment's fall with pressure was within 12% of the measured one in two of them, but three times too small in YFe₂, and in 29 crystals whose d ln m/d ln V was 1 or more, another meta-GGA found no magnetic order in half, and typically differed by a factor of two in the rest."}, "caution": "The crystal's structure or ground state is in some doubt; see the notes after the results.", "values": {"log_moment_slope_with_log_volume": null, "hydrostatic_bulk_modulus_GPa": null}, "structure": {"cell": {"a": 7.541, "c": 7.055}, "sites": [["Ba", "1a", 0, 0, 0], ["Sr", "2c", "1/3", "2/3", 0], ["Sr", "3g", 0.3384, 0, 0.5]], "relaxed_in": "r²SCAN", "starting_structure": "a calculated one from the Alexandria database"}, "ground_state": {"method": "r²SCAN", "program": "dft", "energy_above_hull_meV_per_atom": 0, "magnetic_order": "ferromagnetic", "kind_of_order_is_decided_in_this_method": false}, "notes_on_the_results": {"notes": ["The moments end in another state, even with no strain, so the numbers that follow may be far off, and don't count as results. With 2% less and more volume (steps of 0.02 in ln V), and the shape and atoms relaxed, in the same magnetic order, the pressure changes by +0.23 and −0.22 GPa, which is a bulk modulus of 11.3 GPa. Each 1% of volume changes a by 0.32% and c by 0.37%. The integral of the spin density's size, which is 0.64 μB per atom, changes by +0.67% when squeezed and by −0.72% when stretched, so d ln m/d ln V is −0.35. The net moment changes by +0.004 and −0.006 μB per formula unit.", "The remaining notes are on the crystal's structure and ground state.", "The magnetic order is undecided, since no order with opposed spins was tried. DFT often gives a metal weak moments that the real one lacks, so this one's may not be real."]}, "run_times": {"this_property": ["r²SCAN relaxation in a fixed cell, 5 runs (6 atoms, 7×7×7 k-mesh, spin-polarised): from 12 s (1 step) to 70 s (2 steps) on 16 vCPUs, summing to 2.4 min."]}}